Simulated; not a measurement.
{"formula": "RuMo2S4", "space_group": "P-1", "property": "surface energy and band edges", "of": {"face": "(1 0 0)", "termination": "S, with MoS at 0.58 Å beneath it as cut"}, "method": {"name": "r²SCAN on a slab, with HSE06 for the band edges that are marked so", "program": "dft", "known_error": "In our tests on ten faces, ionisation energies were on average 0.4 eV off in HSE06 and 0.8 in r²SCAN, and up to 1.1 and 1.7 too low (MgO), and seven faces' affinities 0.3 and 0.4 eV off on average, and up to 0.9 and 1.2; the surface energy is untested."}, "notes": ["The cut breaks 4.7 Mo–S (2.51 Å) bonds per nm², besides 2.4 Mo–Mo (3.35 Å) contacts, for the two new faces together.", "The slab is bare and stoichiometric. A learned potential (PET-OMat) chose its cut and starting positions, from which r²SCAN relaxed it, with its middle held. A reconstruction may have been missed."], "structure": {"cell": {"a": 6.477, "b": 6.471, "c": 6.571, "alpha": 94.48, "beta": 91.82, "gamma": 93.96}, "sites": [["Ru", "2i", 0.0918, 0.4474, 0.2662], ["Mo", "2i", 0.0442, 0.2298, 0.9043], ["Mo", "2i", 0.2697, 0.5887, 0.9448], ["S", "2i", 0.1222, 0.8674, 0.7773], ["S", "2i", 0.2101, 0.3819, 0.6205], ["S", "2i", 0.2814, 0.7726, 0.279], ["S", "2i", 0.3661, 0.276, 0.1142]], "relaxed_in": "r²SCAN", "starting_structure": "a guess, made by putting other elements into another crystal's structure, and relaxing or resizing it with learned potentials", "slab": {"atoms": 42, "thickness_A": 19.4, "surface_cell": {"a": 6.47, "b": 6.57, "gamma": 94.5}}}, "values": {"surface_energy_J_per_m2": 0.38, "ionisation_energy_eV": 5.3, "electron_affinity_eV": 4.61, "ionisation_energy_hse06_eV": 5.49, "electron_affinity_hse06_eV": 4.41, "gap_at_face_eV": 0.68, "tensile_surface_stress_averaged_over_directions_N_per_m": 0.1, "outer_atoms_move_out_from_slab_middle_A": {"S": 0.04}}, "ground_state": {"method": "r²SCAN", "program": "dft", "energy_above_hull_meV_per_atom": 5, "magnetic_order": "none"}, "notes_on_the_results": {"notes": ["The band edges in HSE06 rest on its gap for the crystal, of 1.07 eV. In our tests on eight semiconductors of Ru or Ir, HSE06's gaps were 0.3 eV wider than measured on average, and r²SCAN's were the nearer in six.", "The remaining notes are on the crystal's structure and ground state.", "At its size, the gap in r²SCAN is typically 20 to 40% too narrow, by our tests, and can be under half the real one."]}, "run_times": {"this_property": ["The learned potential PET-OMat, first guess at the structure, which DFT may not use (14 atoms): 13 s on 4 vCPUs (Intel Xeon).", "The learned potential PET-OMat, screening and relaxations of candidate slabs, 3 runs (at most 128 atoms): from 44 s (1 face) to 3.2 min (15 faces) on 16 vCPUs, summing to 4.9 min.", "r²SCAN relaxation in a fixed cell, 6 runs (16 k-points, cell with vacuum): from 17 s (28 atoms, 5 steps) to 34 s (42 atoms, 4 steps) on 16 vCPUs (AMD EPYC), summing to 2.6 min.", "r²SCAN single point, 12 runs: from 7 s (28 atoms, 9 k-points, cell with vacuum) to 30 s (42 atoms, 25 k-points, cell with vacuum) on 16 vCPUs (AMD EPYC), summing to 3.1 min.", "r²SCAN single point with band energies, 4 runs: from 7 s (14 atoms, 90 k-points, bands at 1 k-point) to 48 s (42 atoms, 25 k-points, bands at 20 k-points, cell with vacuum) on 16 vCPUs (AMD EPYC), summing to 2.1 min.", "r²SCAN single point with band energies (14 atoms, 54 k-points, bands at 1 k-point): 8 s on 4 vCPUs (AMD EPYC).", "HSE06 single point with band energies (14 atoms, 54 k-points, bands at 1 k-point): 19 s on 16 vCPUs (AMD EPYC).", "HSE06 single point, 4 runs: from 23 s (14 atoms, 54 k-points) to 54 s (28 atoms, 9 k-points, cell with vacuum) on 16 vCPUs, summing to 2.6 min.", "Together these used 4.2 vCPU-hours.", "These runs were for 3 cuts of its faces together."]}}